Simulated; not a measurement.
{"step": "Ti(CH2)(CH3)* → Ti(CH3)* + CH2*", "face": "TiN(100)", "about": "Part of a network of reactions for the thermal atomic layer deposition of TiN on itself. The slab was cut from the crystal at rev-vdW-DF2's lattice (a = 4.230 Å), and is 6.4 Å thick, with its lowest 50% of atoms held and N and Ti outermost. In rev-vdW-DF2 it had the lowest surface energy of 6 endings with the film's own formula, of 6 low-index faces that aren't polar, each in its smallest cell. In rev-vdW-DF2's tests of this slab with Cl, CO and an adatom, a finer k-mesh than the energies' moved an energy of adsorption by up to 0.03 eV (1.4%), a wider cell (where the site was the same) by 0.010 eV (0.5%), and more held layers by 0.12 eV (6.2%), where the percentages are of those energies' mean size. Its low work function can bring the program's warning of density in the vacuum, but 7.5 Å more vacuum moved the energies of NH₃, NH₂ and Br by under 0.001 eV (0.1% of their binding). Vibrations are taken on a rigid slab, so by the reduced mass the stretch of a bond to one of its N, other than H's, can be a quarter or more too low.", "method": "Plane-wave PAW DFT in our DFT code. rev-vdW-DF2 made the structures and vibrations, from starts that learned potentials proposed, and r²SCAN+rVV10, optB88-vdW and RPBE are single points on those structures. optB88-vdW is close kin to rev-vdW-DF2, so their agreement shows little, and RPBE has no dispersion, so it binds large fragments too weakly. A star marks what is adsorbed. Each fragment is alone in its cell on a clean face, where a film that grows is crowded and rough. Energies are electronic, with no zero-point energy unless they say so. The slab is Ti48N48, with its lowest 48 atoms held, in a cell of 1.07 nm² by 25 Å, with a dipole correction. Its k-mesh is 2×2 shifted for structures and 3×3 for energies, which are extrapolated from a Gaussian smearing of 0.2 eV. Each energy had a search for lower electronic states. rev-vdW-DF2's also tested for a magnet, and the other methods have spin only where it found one. Wavenumbers are with the slab held still, so by the reduced mass the stretch of a bond to one of its atoms is too low, by up to about half where that atom is much the lighter. Reactants and products are each at their lowest found, and apart, from runs that aren't among those timed here. Atoms count as bonded within 1.22 times the sum of their covalent radii plus 0.1 Å, and hollows of different stacking aren't told apart.", "search": "The learned potential PET-MAD began 18 scans and 40 guesses with the bonds half made, and refined the lowest, which it also tried at 24 other places. Another learned potential climbed from 32 copies of the lowest tops. DFT tried 2 of the lowest paths, and a lower one may exist. Moves between sites and conformers are taken to be faster than the step. One calculator jumped between all these structures, which is the likely cause of any warning on its trajectory's energy.", "known_errors": ["Against 15 barriers of small molecules on Ru, Rh, Ir and NiAl, derived from measurements (three are those of functionals that match molecular beams, one of them RPBE), the mean absolute error was 0.41 eV (46% of the mean size) in rev-vdW-DF2, 0.50 (55%) in r²SCAN+rVV10, 0.35 (39%) in optB88-vdW and 0.16 (18%) in RPBE. On average rev-vdW-DF2 put the 7 from the gas 0.56 eV (77%) too low, the 5 splittings on the surface 0.29 eV (31%) too low and the 3 recombinations 0.28 eV (22%) too high. In rev-vdW-DF2, 29 differences between them of over 0.2 eV (0.87 on average) were 58% off, and 86% had the right sign. So rev-vdW-DF2 missed our pass mark (0.2 eV and 25%, with differences under 50% off and 85% right in sign). RPBE met it. Trends between faces are barely tested. No measured case had a halogen, a precursor or a large ligand, or was on Mo or a silicide.", "In all 26 whole reactions that were checked against tabulated enthalpies (of metal halides, carbonyls and RuO₄), all four methods put the way from the gaseous precursor to the film too far uphill, by a mean 1.6 to 1.9 eV a molecule (47% to 57% of the mean size). Their spread doesn't show this error, and how it's shared among the steps is unknown.", "A random 162 steps were searched again on PET-MAD alone, about three times as hard and from another seed. In rev-vdW-DF2 its top was over 0.1 eV lower (about 14% of a typical barrier) in 24, and that much higher in 11. Only 10 of the lower ones were converged saddles that lead to the products, and those were at most 0.5 eV lower.", "As a test of the program alone, VASP made r²SCAN+rVV10 single points on the same structures for 1099 steps of smaller fragments without spin. Its barriers differed from our DFT code's by a mean 0.004 eV (0.6% of their mean size), and by at most 0.03."], "outcome": "The top is a saddle that was converged on DFT's forces, with a negative curvature along its mode. DFT relaxations from its two sides gave the structures before and after it. Those could stop at 0.05 eV/Å, so either may be a shelf and no true minimum.", "top_above_the_reactants_eV": {"rev-vdW-DF2": 1.95, "r²SCAN+rVV10": 2.25, "optB88-vdW": 2.06, "RPBE": 2.21, "range": "0.30 eV, 14% of their mean size (0.30 eV without RPBE)"}, "reaction_energy_eV": {"rev-vdW-DF2": 1.9, "r²SCAN+rVV10": 2.05, "optB88-vdW": 1.97, "RPBE": 2.07, "range": "0.17 eV, 9% of their mean size (0.15 eV without RPBE)", "signs": "agree"}, "rates": {"about": "By transition-state theory, at kT/h over the highest in free energy of the top and the two sides, with no tunnelling, diffusion or count of equivalent paths. Where two fragments meet, a constant is per site, and is to be multiplied by both coverages. The adsorbate's atoms vibrate harmonically on a rigid slab, with imaginary modes and those under 50 cm⁻¹ raised to that, which understates the entropy of what is loosely bound.", "°C": [200, 300, 400], "forward": {"rev-vdW-DF2_zero_point_change_to_the_top_eV": 0.01, "rev-vdW-DF2_prefactor_over_the_top_at_300_°C_per_s": "6.4e+12", "log10_rate_constant_per_s": {"rev-vdW-DF2": [-8.1, -4.5, -1.9], "r²SCAN+rVV10": [-11.3, -7.1, -4.1], "optB88-vdW": [-9.3, -5.4, -2.7], "RPBE": [-10.9, -6.7, -3.8], "range": [3.2, 2.6, 2.2], "range_without_RPBE": [3.2, 2.6, 2.2]}}, "backward": {"rev-vdW-DF2_zero_point_change_to_the_top_eV": -0.02, "rev-vdW-DF2_prefactor_over_the_top_at_300_°C_per_s": "3.0e+12", "log10_rate_constant_per_s": {"rev-vdW-DF2": [12.1, 12.2, 12.3], "r²SCAN+rVV10": [10.6, 11.0, 11.2], "optB88-vdW": [11.8, 11.9, 12.0], "RPBE": [11.2, 11.4, 11.6], "range": [1.5, 1.2, 1.1], "range_without_RPBE": [1.5, 1.2, 1.1]}}}, "in_rev-vdW-DF2": {"apart": {"Ti(CH2)(CH3)*": "Ti to 1 N and 4 Ti; C to 1 Ti (×2)", "Ti(CH3)*": "Ti to 1 N and 4 Ti; C to 1 Ti", "CH2*": "C to 1 N and 1 Ti"}, "along_the_path": {"before": {"eV_against_the_top_on_the_structures_mesh": -0.69, "parting_Ti1–C2_Å": 2.35, "bonded": "Ti to 1 N and 4 Ti; C to 1 N and 1 Ti; C to 1 Ti"}, "top": {"eV_against_the_top_on_the_structures_mesh": 0.0, "parting_Ti1–C2_Å": 3.07, "bonded": "Ti to 1 N and 4 Ti; C to 1 N and 2 Ti; C to 1 Ti"}, "after": {"eV_against_the_top_on_the_structures_mesh": -0.03, "parting_Ti1–C2_Å": 3.26, "bonded": "Ti to 1 N and 4 Ti; C to 1 N and 2 Ti; H to 1 Ti; C to 1 Ti"}}, "at_the_top": {"bonds_to_the_slab_Å": {"Ti1–N(s)": [1.87], "Ti1–Ti(s)": [2.86, 2.9, 2.95, 3.04], "C2–N(s)": [1.44], "C2–Ti(s)": [2.31, 2.48], "C5–Ti(s)": [2.48]}, "own_bonds_Å": {"C2–H3": 1.12, "C2–H4": 1.1, "Ti1–C5": 2.05, "C5–H6": 1.12, "C5–H7": 1.13, "C5–H8": 1.1}, "bader_charge_e": 0.17, "bader_charges_e": {"Ti1": 0.94, "C2": -0.13, "H3": -0.04, "H4": -0.0, "C5": -0.55, "H6": -0.04, "H7": -0.04, "H8": 0.04}, "work_function_eV": {"clean": 3.17, "with_it": 3.05}, "d_band_centre_of_the_bonded_atoms_when_clean_eV": 0.79, "largest_move_of_a_slab_atom_Å": 0.18, "wavenumbers_cm-1": "356i 78 118 139 233 286 302 335 344 349 489 538 602 707 1046 1067 1357 1379 1432 2705 2724 2780 2965 3027", "structure_Å": "Ti1 0.00 0.00 1.85; C2 -2.12 2.18 1.39; H3 -1.20 2.76 1.68; H4 -2.56 1.62 2.23; C5 0.50 -1.90 2.43; H6 -0.47 -1.88 2.99; H7 1.29 -1.36 3.02; H8 0.82 -2.95 2.35; Ti(s) -2.01 -0.55 -0.11; Ti(s) -0.16 2.18 -0.14; Ti(s) 2.30 0.45 -0.08; Ti(s) 0.59 -2.12 -0.05; N(s) 0.11 0.04 -0.02; Ti(s) -2.81 3.82 -0.08; N(s) -2.32 1.68 0.06"}}, "run_times": ["a search for a fragment's poses with the learned potential PET-MAD (104 atoms): 493 s on 16 vCPUs (AMD EPYC).", "a search for a step's saddles with the learned potential PET-MAD (104 atoms): 1,665 s on 16 vCPUs (AMD EPYC).", "rev-vdW-DF2 search for a saddle and its ends in our DFT code, with the learned potential PET-MAD choosing the steps, 2 runs (104 atoms): 427 to 1,691 s each on 16 vCPUs (AMD EPYC, Intel Xeon).", "rev-vdW-DF2 relaxation of a slab in our DFT code (96 atoms): 72 s on 16 vCPUs (Intel Xeon).", "rev-vdW-DF2 single point on a slab in our DFT code, with a search for lower electronic states, 3 runs (96 to 104 atoms): 53 to 471 s each on 16 vCPUs (AMD EPYC, Intel Xeon).", "r²SCAN+rVV10 single point on a slab in our DFT code, with a search for lower electronic states, 2 runs (96 to 104 atoms): 141 to 353 s each on 16 vCPUs (AMD EPYC, Intel Xeon).", "optB88-vdW single point on a slab in our DFT code, with a search for lower electronic states, 2 runs (96 to 104 atoms): 51 to 53 s each on 16 vCPUs (AMD EPYC).", "RPBE single point on a slab in our DFT code, with a search for lower electronic states, 2 runs (96 to 104 atoms): 71 to 125 s each on 16 vCPUs (AMD EPYC, Intel Xeon).", "searches for saddles and their ends with a learned potential, and not DFT (104 atoms): 20 s on one shared H100.", "rev-vdW-DF2 force constants of an adsorbate by finite differences in our DFT code, 2 runs (104 atoms): 328 to 554 s each on 16 vCPUs (AMD EPYC, Intel Xeon)."]}